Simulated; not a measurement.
{"formula": "Li2AgScF6", "space_group": "R3", "property": "band gap", "method": {"name": "HSE06, without phonons or spin–orbit coupling, but for the values that name the coupling", "program": "dft"}, "notes": ["The change that spin–orbit coupling makes to the gap is from HSE06 made self-consistent with it.", "Coordinates of k are in the reciprocal axes of the conventional cell."], "structure": {"cell": {"a": 5.338, "c": 14.333}, "sites": [["Li", "3a", 0, 0, 0], ["Li", "3a", 0, 0, 0.493], ["Ag", "3a", 0, 0, 0.2241], ["Sc", "3a", 0, 0, 0.7011], ["F", "9b", 0.0093, 0.3407, 0.0954], ["F", "9b", 0.0193, 0.5906, 0.2723]], "relaxed_in": "r²SCAN", "starting_structure": "a calculated one from the Alexandria database"}, "values": {"band_gap_eV": 5.38, "gap_type": "indirect", "valence_top_at": "zone-boundary point k = (0.5, 0, 0.5)", "conduction_bottom_at": "Γ", "least_direct_gap_eV": 5.56, "least_direct_gap_at": "Γ", "band_gap_with_spin_orbit_eV": 5.27, "valence_top_with_spin_orbit_at": "near k = (0.46, 0.08, 0)", "least_direct_gap_with_spin_orbit_eV": 5.43}, "ground_state": {"method": "r²SCAN", "program": "dft", "energy_above_hull_meV_per_atom": 38, "band_gap_eV": 3.85, "magnetic_order": "none"}, "notes_on_the_results": {"on_the_method": {"known_error": "In our tests on ten ionic halides to which it gave 4 to 6 eV, HSE06 was 1.1 to 2.6 eV narrower than the measured band gap."}}, "run_times": {"this_property": ["HSE06 single point with band energies (10 atoms, 50 k-points, bands at 2 k-points): 15 s on 16 vCPUs (Intel Xeon).", "r²SCAN+SOC single point with band energies (10 atoms, 4×4×4 k-mesh, with a search for the band edges over many further k-points): 7 s on 16 vCPUs (Intel Xeon).", "HSE06+SOC single point with band energies (10 atoms, 50 k-points, bands at 2 k-points): 2.8 min on 16 vCPUs (Intel Xeon).", "Together these used 51 vCPU-minutes."]}}